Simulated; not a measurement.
{"formula": "Sc2Pd3Au4", "space_group": "C2/m", "property": "Mössbauer parameters", "of": {"nucleus": "197Au"}, "method": {"name": "r²SCAN", "program": "dft", "known_error": "Those of linear gold(I) were 11 to 38% too small, and those of square-planar gold(III) up to 1.9 mm/s off, most of all where the measured one is near zero."}, "notes": ["Spin–orbit coupling is left out, which can move the gradients at and beside Au. In our tests it moved some heavy elements' by next to nothing, and Bi's in Bi₂Se₃ by over half.", "The line was fitted to shifts from −1.47 to +2.45 mm/s, so one outside that range may be further off."], "structure": {"cell": {"a": 9.283, "b": 4.071, "c": 8.57, "beta": 110.35}, "sites": [["Sc", "4i", 0.3281, 0, 0.7673], ["Pd", "2a", 0, 0, 0], ["Pd", "4i", 0.3332, 0, 0.4431], ["Au", "4i", 0.0047, 0, 0.3344], ["Au", "4i", 0.3349, 0, 0.1098]], "relaxed_in": "r²SCAN", "starting_structure": "a calculated one from the Alexandria database"}, "values": {"sites": {"Au1": {"isomer_shift_mm_per_s": null, "quadrupole_splitting_mm_per_s": -0.51, "Vzz_1e21_V_per_m2": -4.79, "asymmetry": 0.12, "Vzz_axis": "at 47° to its shortest bond (to Pd)"}, "Au2": {"isomer_shift_mm_per_s": null, "quadrupole_splitting_mm_per_s": 0.75, "Vzz_1e21_V_per_m2": 7.1, "asymmetry": 0.12, "Vzz_axis": "at 85° to its shortest bond (to Au)"}}}, "ground_state": {"method": "r²SCAN", "program": "dft", "energy_above_hull_meV_per_atom": 38, "magnetic_order": "none"}, "notes_on_the_results": {"notes": ["The parameters are for atoms at rest. Velocities are for the γ ray of 77.3 keV. The splitting has the sign of eQVzz, for the ground level's tabulated quadrupole moment Q of +547 mb (Stone, IAEA, INDC(NDS)-0833, 2021). A site's number counts its element's sites in the structure's order.", "At Au1 the isomer shift comes out as +2.35 mm/s.", "At Au2 the isomer shift comes out as +2.96 mm/s.", "By Löwdin's projections in the DFT code, Au1's d orbitals hold 9.67 electrons, and dxy + dx²−y² − (dxz + dyz)/2 − dz² is −0.01, with z along the axis of Vzz; Au2's d orbitals hold 9.67 electrons, and dxy + dx²−y² − (dxz + dyz)/2 − dz² is 0.00, with z along the axis of Vzz. These counts move charge from anions to cations, so they compare only between sites with like neighbours, and to about 0.03 electron. A positive imbalance makes Vzz more positive, but uneven p orbitals, which aren't counted, often outweigh it.", "The isomer shift is against a source in Pt, from the density at the nucleus by a straight line that is fitted to the measured shifts of 12 sites. It misses those by nearly a fifth of their range, so the shift isn't given as a value."]}, "run_times": {"this_property": ["r²SCAN single point with electric field gradients (9 atoms, 2,800 k-points): 48 s on 16 vCPUs (Intel Xeon).", "r²SCAN single point with electric field gradients on a coarser k-mesh as a check (9 atoms, 1,512 k-points): 17 s on 16 vCPUs (AMD EPYC).", "r²SCAN single point (9 atoms, 675 k-points): 19 s on 16 vCPUs (AMD EPYC).", "Together these used 22 vCPU-minutes."]}}